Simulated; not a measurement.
{"material": "amorphous SiO₂/largely crystalline HfO₂ with an oxide layer of 50% Nb and 50% P", "family": "dipole layers between amorphous silica and largely crystalline hafnia", "design": {"dopant": "P", "codopant": "Nb", "share": 50}, "added_cations_1e14_per_cm2": {"Nb": 3.63, "P": 3.63}, "method": "Learned potentials made this structure. NEP89 quenched the two films, and PET-MAD relaxed them, and then, with every mass set to 25 u, melted the middle of the stack at 5000 K, held it at 3200 K for 4.5 ps, cooled it to 1400 K in 9 ps and then to 100 K, and relaxed it. r²SCAN at 500 eV (PAW, Γ point, dipole correction) then relaxed it for up to 12 steps, towards 0.12 eV/Å. Atoms tagged 0 stayed where the potentials put them, and those tagged 2 moved as one body. The undoped stacks' and crystalline oxides' values were calculated beforehand in the DFT code, with the same PAW files. A threshold shift is the vacuum step of a blank, which is the same stack with a layer of HfO₂, less this stack's. In trials with P alone, no chain of bonds joined the silica to the hafnia in 3 of 16 cells. The shift of such a cell is that of two separate faces with the oxide between them, and not of a bonded gate stack.", "check_against_measurements": "This method missed its check: for six elements, differences between mean shifts were 0.32 V off, where 0.25 was allowed and predicting no change gives 0.44. That supports a large change's direction, and not its size. The other quantities are unchecked. No measured shift was compared for Nb. No measured shift was compared for P.", "limits": "There is no silicon channel, gate metal or fixed charge, and the layer was put at the interface by hand. The potentials have no explicit long-range electrostatics. PET-MAD's energies favour large dipoles more than r²SCAN's do, so it probably exaggerates differences between layers. The slab's free faces can set its gap. The melt's height is fixed by an assumed volume for each oxide, which the added thickness mostly repeats.", "note": "This is one small glass. Its step scatters from glass to glass by 0.6 to 1.2 V, depending on the layer, so only the mean of many is a prediction. A state's shares are as the DFT code divides it among the atoms, and another division would give other shares.", "zero_of_the_shifts": "The blank only adds HfO₂ to HfO₂, which should shift nothing, yet its vacuum step lies 0.26 ± 0.05 V from that of the stack with no layer, for an unknown cause. So the zero of these shifts is unsure by about that much, and those from the blank were mostly more negative than the measured ones.", "threshold_shift_of_all_cells_V": {"mean": -0.368, "standard_error": 0.099, "cells": 125, "mean_from_the_stack_with_no_layer": -0.098}, "r2SCAN": {"vacuum_step_hafnia_less_silica_eV": -1.905, "slab_gap_eV": 2.68, "highest_filled_state_shares": {"O": 0.93, "Si": 0.0, "Hf": 0.01, "Nb": 0.01, "P": 0.05}, "lowest_empty_state_shares": {"O": 0.31, "Si": 0.0, "Hf": 0.06, "Nb": 0.62, "P": 0.01}, "threshold_shift_V": 0.044, "largest_force_left_eV_per_angstrom": 0.097, "dopants": {"Nb": {"effective_coordination_number": 4.37, "oxygen_bond_angstrom": 1.894, "share_of_its_oxygens_on_Si": 0.05, "share_of_its_oxygens_on_Hf": 0.58}, "P": {"effective_coordination_number": 3.9, "oxygen_bond_angstrom": 1.535, "share_of_its_oxygens_on_Si": 0.06, "share_of_its_oxygens_on_Hf": 0.44}}, "Si_O_Si_bridges": 47, "oxygens_on_one_Si": 2, "O_O_bonds": 0}, "structure_from_the_learned_potentials": {"cell_angstrom": [10.5, 10.5, 30.0], "elements": "O O O O Si O Si O O O O O Si O O Si Si Si O Si Si O O O Si O Si O O Si O O O Si O O O O O Si Si O O Si O O O O O Si Si O O O O O O Si Si O Si O O O Si Si O O Si O O Si O Hf Hf O O O O O O O O O O O O Hf O O Hf Hf O O O Hf Hf O O Hf O Hf Hf O Hf Hf Hf Hf O O Hf O Hf O O O O O O O O O O Hf O O O O Hf Hf Hf Hf O O O O Hf O Hf O O Hf O O O Nb O O O O P O P O O P O O O O Nb O O Nb O O O O O P Nb O", "tags": "0100111100100001010001101111000100100000111011001000101111110001101011012121122222111221122212221112111211211122221211112111212221121222222121111111111111111111111111111111", "positions_angstrom": [[7.958, 3.794, 7.638], [6.085, 8.501, 10.052], [5.118, 6.359, 5.338], [9.864, 5.05, 6.087], [2.883, 9.749, 9.518], [0.852, 2.832, 9.826], [3.513, 4.633, 10.77], [6.336, 10.097, 12.057], [9.252, 0.925, 7.789], [0.346, 1.408, 5.656], [4.87, 4.139, 11.519], [6.62, 9.999, 7.652], [1.799, 3.466, 8.6], [5.679, 4.941, 7.427], [5.818, 0.955, 5.479], [0.265, 7.667, 12.036], [1.825, 1.175, 6.334], [6.004, 8.548, 11.706], [1.164, 7.209, 6.545], [4.845, 2.131, 6.03], [5.746, 4.946, 5.794], [6.521, 3.654, 9.687], [6.793, 2.266, 11.869], [1.703, 10.051, 6.339], [0.927, 1.326, 10.465], [4.604, 7.943, 12.295], [8.1, 6.367, 11.754], [7.439, 4.877, 11.908], [5.318, 7.782, 7.667], [0.31, 5.913, 7.119], [3.46, 8.271, 5.993], [2.296, 4.232, 11.775], [8.858, 8.914, 8.818], [5.643, 9.071, 8.601], [2.796, 8.867, 10.837], [2.117, 8.838, 8.418], [7.311, 4.863, 5.329], [4.976, 3.59, 5.278], [1.847, 2.175, 7.622], [2.095, 8.552, 6.82], [9.404, 7.495, 9.386], [0.008, 9.141, 12.672], [7.77, 0.569, 10.062], [9.296, 1.217, 6.16], [9.58, 6.599, 12.469], [3.195, 3.923, 9.333], [4.357, 10.012, 8.919], [9.771, 6.56, 8.144], [8.292, 6.625, 10.166], [6.4, 3.652, 8.111], [5.002, 7.804, 6.067], [8.697, 2.614, 5.584], [0.144, 7.748, 10.41], [8.28, 0.032, 5.61], [10.316, 0.266, 9.967], [8.71, 0.606, 12.578], [3.493, 6.248, 10.65], [8.975, 0.027, 9.108], [7.382, 0.762, 11.649], [1.79, 7.179, 12.445], [6.719, 10.214, 6.014], [3.318, 1.574, 5.756], [5.481, 2.404, 7.54], [0.721, 1.234, 12.098], [10.232, 0.216, 12.928], [8.514, 4.124, 6.141], [2.328, 0.701, 9.943], [6.064, 8.851, 5.39], [6.433, 3.736, 11.289], [7.133, 7.539, 12.29], [1.253, 4.799, 7.851], [3.19, 7.529, 11.616], [6.332, 2.383, 22.899], [3.785, 9.424, 20.67], [7.796, 2.38, 24.291], [4.389, 5.882, 19.071], [10.292, 4.419, 21.074], [1.079, 5.883, 22.902], [1.079, 9.388, 22.898], [1.082, 2.386, 22.908], [9.054, 9.396, 22.701], [3.843, 7.637, 24.658], [2.719, 7.697, 20.14], [0.374, 9.373, 18.971], [9.286, 7.445, 18.933], [6.649, 4.129, 24.721], [3.806, 9.397, 22.702], [6.644, 8.093, 19.645], [10.496, 0.47, 14.555], [3.841, 4.135, 24.668], [5.219, 7.631, 23.192], [7.801, 5.88, 24.29], [7.768, 9.805, 19.666], [1.404, 7.636, 24.711], [9.057, 2.384, 22.709], [5.213, 0.633, 23.191], [8.9, 5.894, 20.411], [7.666, 4.189, 20.646], [2.43, 4.087, 20.3], [10.463, 0.636, 23.193], [10.321, 6.206, 16.262], [7.457, 0.416, 17.896], [9.47, 9.077, 20.48], [6.654, 7.631, 24.717], [1.835, 6.025, 20.776], [0.246, 7.716, 17.617], [7.801, 9.385, 24.288], [1.023, 0.805, 19.068], [0.26, 2.65, 19.176], [10.111, 0.653, 20.827], [2.551, 5.883, 24.288], [6.328, 9.382, 22.902], [2.55, 2.384, 24.296], [9.089, 4.135, 24.665], [0.374, 4.606, 14.359], [1.397, 0.633, 24.72], [5.266, 7.959, 21.086], [7.988, 7.627, 21.058], [9.052, 4.786, 18.538], [3.187, 4.164, 17.361], [9.088, 0.633, 24.666], [2.609, 2.401, 14.076], [2.428, 0.436, 20.483], [5.884, 4.483, 19.607], [6.646, 0.633, 24.717], [2.232, 7.72, 17.335], [3.839, 0.636, 24.664], [1.4, 4.137, 24.722], [10.466, 7.636, 23.189], [3.746, 2.289, 20.562], [9.152, 2.67, 20.461], [10.465, 4.133, 23.197], [0.127, 7.329, 21.097], [9.056, 5.886, 22.705], [9.093, 7.637, 24.658], [3.808, 5.881, 22.705], [2.55, 9.388, 24.286], [3.806, 2.388, 22.71], [5.213, 4.13, 23.196], [5.044, 2.73, 19.122], [6.33, 5.879, 22.906], [4.418, 2.386, 17.14], [4.069, 0.357, 13.802], [4.922, 0.627, 21.048], [7.011, 6.19, 19.027], [3.832, 7.385, 18.157], [10.225, 9.05, 16.189], [3.18, 1.133, 16.128], [5.082, 7.393, 16.707], [7.409, 6.733, 16.247], [10.136, 0.082, 16.023], [2.668, 2.06, 18.613], [10.323, 4.754, 15.774], [6.976, 8.766, 17.555], [6.48, 8.789, 15.038], [3.768, 1.456, 14.708], [4.673, 8.947, 18.848], [0.62, 3.878, 16.729], [6.365, 4.091, 17.479], [4.862, 2.504, 15.137], [1.728, 3.932, 18.409], [1.158, 5.788, 18.877], [3.339, 5.196, 14.337], [2.175, 4.164, 13.653], [8.09, 1.903, 19.024], [0.566, 0.76, 17.014], [4.884, 3.988, 21.198], [8.842, 4.288, 15.76], [8.69, 0.52, 16.294], [6.487, 8.011, 16.262], [7.834, 5.129, 17.229], [5.739, 0.933, 17.38]]}, "structure_after_r2SCAN": {"cell_angstrom": [10.5, 10.5, 30.0], "elements": "O O O O Si O Si O O O O O Si O O Si Si Si O Si Si O O O Si O Si O O Si O O O Si O O O O O Si Si O O Si O O O O O Si Si O O O O O O Si Si O Si O O O Si Si O O Si O O Si O Hf Hf O O O O O O O O O O O O Hf O O Hf Hf O O O Hf Hf O O Hf O Hf Hf O Hf Hf Hf Hf O O Hf O Hf O O O O O O O O O O Hf O O O O Hf Hf Hf Hf O O O O Hf O Hf O O Hf O O O Nb O O O O P O P O O P O O O O Nb O O Nb O O O O O P Nb O", "tags": "0100111100100001010001101111000100100000111011001000101111110001101011012121122222111221122212221112111211211122221211112111212221121222222121111111111111111111111111111111", "positions_angstrom": [[7.958, 3.794, 7.638], [6.078, 8.5, 10.053], [5.118, 6.359, 5.338], [9.864, 5.05, 6.087], [2.882, 9.752, 9.514], [0.849, 2.836, 9.821], [3.525, 4.66, 10.732], [6.325, 10.101, 12.054], [9.252, 0.925, 7.789], [0.346, 1.408, 5.656], [4.868, 4.165, 11.499], [6.62, 9.999, 7.652], [1.799, 3.466, 8.6], [5.679, 4.941, 7.427], [5.818, 0.955, 5.479], [0.258, 7.657, 12.0], [1.825, 1.175, 6.334], [5.992, 8.553, 11.705], [1.164, 7.209, 6.545], [4.845, 2.131, 6.03], [5.746, 4.946, 5.794], [6.523, 3.654, 9.685], [6.79, 2.27, 11.862], [1.703, 10.051, 6.339], [0.931, 1.326, 10.449], [4.584, 7.957, 12.288], [8.084, 6.371, 11.741], [7.434, 4.879, 11.905], [5.318, 7.782, 7.667], [0.31, 5.913, 7.119], [3.46, 8.271, 5.993], [2.283, 4.305, 11.716], [8.858, 8.914, 8.818], [5.643, 9.071, 8.601], [2.766, 8.878, 10.839], [2.117, 8.838, 8.418], [7.311, 4.863, 5.329], [4.976, 3.59, 5.278], [1.847, 2.175, 7.622], [2.095, 8.552, 6.82], [9.394, 7.492, 9.376], [0.024, 9.132, 12.629], [7.761, 0.566, 10.049], [9.296, 1.217, 6.16], [9.566, 6.611, 12.445], [3.208, 3.922, 9.31], [4.357, 10.012, 8.919], [9.771, 6.56, 8.144], [8.276, 6.636, 10.157], [6.4, 3.652, 8.111], [5.002, 7.804, 6.067], [8.697, 2.614, 5.584], [0.148, 7.73, 10.382], [8.28, 0.032, 5.61], [10.317, 0.265, 9.958], [8.703, 0.586, 12.542], [3.514, 6.279, 10.596], [8.973, 0.026, 9.104], [7.366, 0.764, 11.632], [1.78, 7.138, 12.411], [6.719, 10.214, 6.014], [3.318, 1.574, 5.756], [5.481, 2.404, 7.54], [0.722, 1.228, 12.076], [10.228, 0.203, 12.872], [8.514, 4.124, 6.141], [2.327, 0.707, 9.918], [6.064, 8.851, 5.39], [6.427, 3.74, 11.284], [7.118, 7.539, 12.284], [1.253, 4.799, 7.851], [3.185, 7.533, 11.587], [6.214, 2.294, 22.76], [3.663, 9.325, 20.532], [7.679, 2.292, 24.152], [4.269, 5.779, 18.957], [10.198, 4.36, 20.932], [0.961, 5.795, 22.763], [0.961, 9.299, 22.759], [0.964, 2.298, 22.769], [8.937, 9.308, 22.562], [3.725, 7.548, 24.518], [2.586, 7.602, 19.995], [0.252, 9.289, 18.869], [9.14, 7.373, 18.814], [6.531, 4.04, 24.582], [3.688, 9.309, 22.563], [6.519, 8.002, 19.5], [10.469, 0.44, 14.5], [3.723, 4.046, 24.529], [5.101, 7.543, 23.053], [7.684, 5.791, 24.151], [7.641, 9.72, 19.526], [1.286, 7.547, 24.572], [8.939, 2.295, 22.57], [5.095, 0.545, 23.052], [8.776, 5.822, 20.289], [7.547, 4.113, 20.533], [2.315, 3.994, 20.158], [10.345, 0.548, 23.054], [10.054, 6.143, 16.241], [7.338, 0.33, 17.752], [9.325, 9.0, 20.359], [6.536, 7.542, 24.578], [1.7, 5.908, 20.637], [0.136, 7.649, 17.528], [7.684, 9.296, 24.148], [0.9, 0.719, 18.981], [0.136, 2.567, 19.034], [9.984, 0.579, 20.703], [2.433, 5.795, 24.148], [6.211, 9.294, 22.763], [2.432, 2.296, 24.157], [8.971, 4.046, 24.526], [0.222, 4.737, 14.253], [1.279, 0.544, 24.581], [5.144, 7.875, 20.955], [7.847, 7.552, 20.932], [8.919, 4.675, 18.431], [3.076, 4.08, 17.243], [8.97, 0.544, 24.527], [2.393, 2.634, 14.085], [2.314, 0.349, 20.373], [5.772, 4.383, 19.461], [6.528, 0.545, 24.578], [2.105, 7.594, 17.174], [3.721, 0.548, 24.525], [1.283, 4.048, 24.583], [10.348, 7.547, 23.05], [3.643, 2.193, 20.412], [9.026, 2.61, 20.304], [10.347, 4.044, 23.058], [-0.005, 7.245, 20.964], [8.938, 5.797, 22.566], [8.975, 7.548, 24.519], [3.691, 5.792, 22.566], [2.432, 9.299, 24.147], [3.688, 2.3, 22.571], [5.096, 4.041, 23.057], [4.918, 2.644, 18.961], [6.212, 5.79, 22.766], [4.299, 2.299, 16.972], [3.867, 0.706, 13.39], [4.813, 0.533, 20.902], [6.887, 6.106, 18.889], [3.686, 7.277, 18.044], [10.159, 8.977, 16.08], [3.101, 1.082, 15.868], [4.95, 7.318, 16.614], [7.256, 6.672, 16.105], [10.087, 0.01, 15.938], [2.546, 1.96, 18.47], [10.159, 4.727, 15.664], [6.845, 8.702, 17.414], [6.297, 8.734, 14.915], [3.594, 1.63, 14.481], [4.54, 8.858, 18.721], [0.518, 3.859, 16.573], [6.268, 4.021, 17.335], [4.708, 2.617, 14.999], [1.606, 3.838, 18.263], [1.034, 5.702, 18.746], [3.252, 5.386, 14.287], [2.064, 4.396, 13.581], [7.952, 1.805, 18.911], [0.525, 0.668, 16.932], [4.786, 3.88, 21.052], [8.712, 4.181, 15.641], [8.645, 0.45, 16.225], [6.332, 7.941, 16.129], [7.719, 5.077, 17.103], [5.648, 0.876, 17.183]]}, "run_times": ["melt and quench of 2 cells with the learned potential PET-MAD, 64 runs (172 atoms): 2,159 to 6,848 s each on 4 vCPUs (AMD EPYC, Intel Xeon).", "r²SCAN relaxation, 127 runs (172 atoms): 137 to 785 s each on 16 vCPUs (AMD EPYC, Intel Xeon).", "HSE06 single point, 4 runs (172 atoms): 536 to 922 s each on 16 vCPUs (AMD EPYC, Intel Xeon)."]}